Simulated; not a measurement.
{"material": "HfIr₃ on GaN(0001)", "family": "contacts to nitride semiconductors", "design": {"semiconductor": "GaN", "face": "(0001)", "contact": "HfIr3"}, "name": "HfIr₃ on GaN(0001)", "semiconductor": "GaN", "semiconductor_face": "(0001)", "contact": "HfIr3", "contact_structure": "relaxed from COD 1522740", "contact_space_group": "Pm-3m", "spin": "none, so any magnetic order is left out", "terminating_element": null, "segregated_element": null, "method": "Periodic cells of alternating semiconductor and contact, each with two interfaces and its own orientation of the contact, which takes the strain. The learned potential PET-MAD chose each cell's endings and arrangement. Our DFT code then relaxed all but the semiconductor's middle in r²SCAN (PAW, 480 eV). A barrier joins r²SCAN's Fermi level to the bulk's HSE06 band edges through the electrostatic potential in that middle, with spin–orbit coupling in the valence edge. It is the named face's, and the interface energy is the mean of that face's and the opposite one's. The interface energy is against the bulk semiconductor and the strained contact, whose strain energy is the learned potential's, at the chemical potentials given, which are in the middle of any range that is left free, and against the pure element for any added atoms. That with no reservoir has each cell at the potentials that favour it least, of those that the two crystals allow. A relaxation has settled once its forces are under 0.12 eV/Å and the next step promises under 0.03 eV, or once they are under 0.35 eV/Å and two steps have gained under 0.03 eV.", "check_against_measurements": {"summary": "This method failed its comparison with measurements on such contacts. Against published electron barriers of 13 contacts on GaN and AlN, it was 1.16 eV off (root mean square), though studies of n-type and p-type layers differ by more than that among themselves. Within one study, the difference between two contacts was 1.00 eV off, which is worse than the 0.42 eV of predicting none. AlGaN₂, BN, most compounds and interface energies are unchecked. That comparison came before the search was made to favour stoichiometric faces, and a rerun of most of its cases was still worse than predicting none. The calculated gaps of GaN and AlN are 3.15 and 5.61 eV, against a measured 3.43 (Liu et al., MRS Proceedings) and 6.02 (Physical Review B 82, 075208, 2010). So these values are this method's, and aren't known to be a real contact's.", "properties": {}}, "notes": ["with one cell, the barrier is that of the arrangement found, and another search could give a different one", "on this polar face the barrier is rough, as the potential's slope in the semiconductor's middle is followed in a straight line to the face", "every interface is clean and at 0 K; the search lets the outer 3 to 4 Å of each crystal mix, which for a reactive metal can take up most or all of the contact, as that may be only 11 Å thick", "the search is short and can miss the lowest arrangement, and the barriers have no image lowering or band bending", "the k-mesh is shifted to leave out the zone's centre, so states at a band's very edge aren't sampled; a negative barrier means that the Fermi level lies in the band, and its size is rough", "VASP supplied the band edges' small steps from the k-mesh to the true extrema, and the spin–orbit shift", "in choosing the cells, any more or less N than a stoichiometric face has was priced at whichever end of the semiconductor's range of chemical potentials favours it least", "the search could add or remove outer atoms, so the element that meets the contact needn't be the one that usually ends this face"], "electron_barrier_eV": 1.01, "hole_barrier_eV": 2.14, "hse06_band_gap_eV": 3.15, "interface_energy_J_per_m2": 1.13, "interface_energy_with_no_reservoir_J_per_m2": 1.84, "values_are": "means over the cells", "cells_without_a_result": 0, "barrier_standard_error_eV": 0.27, "barrier_standard_error_is": "from the 0.27 eV by which such a contact's cells usually scatter", "chemical_potentials_against_the_elements_eV": {"Ga": -0.65, "N": -0.65, "Hf": -1.7, "Ir": -0.57}, "cells": [{"contact_face": "(111)", "contact_strains_percent": [-0.9, -0.9], "area_angstrom2": 26.4, "formula": "Ga25Hf7Ir18N24", "electron_barrier_eV": 1.01, "hole_barrier_eV": 2.14, "interface_energy_J_per_m2": 1.13, "rough_electron_barrier_at_the_opposite_face_eV": 2.32, "k_mesh": [6, 6, 1], "largest_force_eV_per_angstrom": 0.091, "relaxation_settled": true, "thickest_mixed_layer_angstrom": 0.0, "contact_atoms": 25, "contact_atoms_over_3.6_angstrom_from_the_semiconductors": 17, "structure_from_the_learned_potential": {"lattice_angstrom": [[0.0, 5.523, 0.0], [-4.783, -2.761, 0.0], [1.513, 1.112, 36.533]], "species": ["Hf", "Ir", "Ir", "Ir", "Ir", "Ir", "Ir", "Hf", "Ga", "Ga", "N", "N", "N", "Ga", "Ga", "Ga", "N", "N", "N", "Ga", "Ga", "Ga", "N", "N", "N", "Ga", "Ga", "Ga", "N", "N", "N", "Ga", "Ga", "Ga", "N", "N", "N", "Ga", "Ga", "Ga", "N", "N", "N", "Ga", "Ga", "Ga", "N", "Ga", "N", "Ga", "N", "Ga", "N", "N", "Ga", "Hf", "N", "Ga", "Hf", "Ir", "Ir", "Ir", "Ir", "Ir", "Ir", "Hf", "Hf", "Ir", "Ir", "Ir", "Hf", "Ir", "Ir", "Ir"], "cartesian_positions_angstrom": [[-1.595, -0.923, -14.144], [-3.974, 0.474, -14.085], [-1.613, 1.837, -14.086], [-3.972, 3.197, -14.086], [-0.79, 0.466, -11.828], [-3.197, -0.925, -11.827], [-0.789, 3.209, -11.826], [-3.185, 1.838, -11.74], [-1.593, 4.6, -9.938], [-4.783, -0.927, -9.931], [-3.186, 1.84, -8.147], [-4.78, -0.92, -8.052], [-1.591, 4.602, -8.054], [-3.183, 0.066, -7.463], [-1.65, 2.731, -7.462], [-4.724, 2.726, -7.462], [-3.188, -0.001, -5.505], [0.0, 0.0, -5.504], [-1.591, 2.762, -5.504], [0.002, 1.841, -4.874], [-1.593, -0.92, -4.874], [-3.187, 1.841, -4.87], [0.0, 1.841, -2.917], [-1.594, -0.92, -2.917], [-3.188, 1.841, -2.917], [-3.188, 0.0, -2.277], [0.0, 0.0, -2.277], [-1.594, 2.761, -2.277], [-3.188, 0.0, -0.32], [0.0, 0.0, -0.32], [-1.594, 2.761, -0.32], [0.0, 1.841, 0.32], [-1.594, -0.92, 0.32], [-3.188, 1.841, 0.32], [0.0, 1.841, 2.277], [-1.594, -0.92, 2.277], [-3.188, 1.841, 2.277], [-3.188, 0.0, 2.917], [0.0, 0.0, 2.917], [-1.594, 2.761, 2.917], [-3.187, -0.002, 4.867], [-0.004, -0.003, 4.882], [-1.594, 2.764, 4.88], [0.006, 1.845, 5.497], [-1.603, -0.918, 5.516], [-3.187, 1.832, 5.497], [-3.188, 1.824, 7.454], [-3.21, 0.013, 8.144], [-1.616, 4.608, 7.493], [0.012, 5.532, 8.053], [-4.771, -0.91, 7.453], [-1.595, 2.741, 8.068], [-4.733, 2.779, 9.972], [-1.581, 2.679, 9.999], [-0.036, 1.765, 10.855], [-1.539, 4.553, 10.816], [-3.249, 0.037, 10.196], [-3.187, 1.923, 10.84], [-3.287, 0.163, 13.387], [-3.249, 2.908, 13.231], [-0.866, 4.336, 13.346], [-0.862, 1.547, 13.26], [-2.47, 1.568, 15.563], [-2.462, -1.202, 15.578], [-0.074, 2.938, 15.595], [-0.069, 0.206, 15.581], [-1.685, 2.944, 17.874], [-4.063, -1.198, 17.867], [-4.075, 1.56, 17.862], [-1.674, 0.189, 17.856], [-3.268, 0.191, 20.153], [-0.878, 4.326, 20.14], [-0.878, 1.569, 20.144], [-3.265, 2.949, 20.145]]}, "structure_relaxed_in_r2scan": {"lattice_angstrom": [[0.0, 5.523, 0.0], [-4.783, -2.761, 0.0], [1.508, 1.131, 36.538]], "species": ["Hf", "Ir", "Ir", "Ir", "Ir", "Ir", "Ir", "Hf", "Ga", "Ga", "N", "N", "N", "Ga", "Ga", "Ga", "N", "N", "N", "Ga", "Ga", "Ga", "N", "N", "N", "Ga", "Ga", "Ga", "N", "N", "N", "Ga", "Ga", "Ga", "N", "N", "N", "Ga", "Ga", "Ga", "N", "N", "N", "Ga", "Ga", "Ga", "N", "Ga", "N", "Ga", "N", "Ga", "N", "N", "Ga", "Hf", "N", "Ga", "Hf", "Ir", "Ir", "Ir", "Ir", "Ir", "Ir", "Hf", "Hf", "Ir", "Ir", "Ir", "Hf", "Ir", "Ir", "Ir"], "cartesian_positions_angstrom": [[-1.598, -0.929, -14.136], [-3.978, 0.473, -14.103], [-1.612, 1.832, -14.096], [-3.985, 3.205, -14.094], [-0.793, 0.47, -11.835], [-3.2, -0.922, -11.834], [-0.793, 3.208, -11.832], [-3.191, 1.84, -11.784], [-1.59, 4.603, -9.946], [-4.782, -0.926, -9.924], [-3.186, 1.842, -8.129], [-4.781, -0.92, -8.054], [-1.592, 4.603, -8.069], [-3.183, 0.068, -7.466], [-1.652, 2.732, -7.466], [-4.724, 2.725, -7.465], [-3.187, -0.003, -5.501], [-0.002, 0.002, -5.501], [-1.591, 2.763, -5.501], [0.001, 1.841, -4.878], [-1.593, -0.92, -4.877], [-3.188, 1.841, -4.876], [0.0, 1.841, -2.917], [-1.594, -0.92, -2.917], [-3.188, 1.841, -2.917], [-3.188, 0.0, -2.277], [0.0, 0.0, -2.277], [-1.594, 2.761, -2.277], [-3.188, 0.0, -0.32], [0.0, 0.0, -0.32], [-1.594, 2.761, -0.32], [0.0, 1.841, 0.32], [-1.594, -0.92, 0.32], [-3.188, 1.841, 0.32], [0.0, 1.841, 2.277], [-1.594, -0.92, 2.277], [-3.188, 1.841, 2.277], [-3.188, 0.0, 2.917], [0.0, 0.0, 2.917], [-1.594, 2.761, 2.917], [-3.183, -0.005, 4.867], [0.002, -0.006, 4.881], [-1.59, 2.76, 4.88], [0.011, 1.84, 5.5], [-1.598, -0.922, 5.517], [-3.183, 1.829, 5.5], [-3.178, 1.819, 7.454], [-3.196, 0.003, 8.145], [-1.598, 4.599, 7.485], [0.025, 5.523, 8.07], [-4.759, -0.922, 7.453], [-1.582, 2.731, 8.074], [-4.707, 2.76, 9.992], [-1.551, 2.672, 10.002], [-0.003, 1.76, 10.873], [-1.516, 4.542, 10.836], [-3.212, 0.014, 10.156], [-3.144, 1.895, 10.86], [-3.318, 0.183, 13.399], [-3.301, 2.925, 13.204], [-0.902, 4.366, 13.357], [-0.895, 1.572, 13.243], [-2.493, 1.581, 15.571], [-2.497, -1.194, 15.57], [-0.102, 2.946, 15.591], [-0.096, 0.213, 15.57], [-1.693, 2.956, 17.877], [-4.086, -1.196, 17.854], [-4.087, 1.579, 17.855], [-1.688, 0.196, 17.846], [-3.284, 0.197, 20.144], [-0.892, 4.344, 20.151], [-0.893, 1.576, 20.153], [-3.286, 2.958, 20.15]]}}], "notes_on_the_results": {"notes": ["the search could add or remove atoms at the chemical potentials given, as if from a reservoir, and the interface energy includes what that gained; had the two crystals been their only source, with pure elements left over, the same cells would give 1.84 J/m², or less if those elements reacted in turn"]}, "run_times": ["structure search with the learned potential PET-MAD, 2 runs (74 to 130 atoms): 268 to 556 s each on 16 vCPUs (AMD EPYC, Intel Xeon).", "r²SCAN relaxation in our DFT code (74 atoms): 78 s on 16 vCPUs (AMD EPYC).", "r²SCAN single point in our DFT code (74 atoms): 315 s on 16 vCPUs (AMD EPYC)."]}